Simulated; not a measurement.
{"formula": "TlCu(CO3)(OH)", "space_group": "P6_3/m", "property": "orbital make-up of the electronic states", "method": {"name": "r²SCAN+U+rVV10 (U = 3 eV on Cu), with Löwdin's projections of the states", "program": "our DFT code", "known_error": "In our tests on eleven compounds of Cr to Ni, VASP's U, which acts on other orbitals than our DFT code's, gave the d states 1 to 9 points more of the valence edge, in one made the lowest empty state another band's, and moved the d states' centre up by up to 0.4 eV and the anion's p down by up to 0.6 in the five where those were compared, while another choice of orbitals often changes a share by 10 to 60% of itself."}, "notes": ["Our DFT code projects the states on free atoms' orbitals, made orthogonal by Löwdin's method, and our own script averages over energy, so counts and shares are approximate.", "A shell's centre is the mean energy of the middle 80% of its filled states, over all its element's atoms, and its marks are the means around their 10% and 90% points. Its count includes its share of the bonds, so a formally empty shell has one too.", "What a shell has below the lowest energy that is counted, as in the 2s bands of N, O and F, is left out, so its count can be short.", "Energies are from the valence-band top, and states are counted down to −12 eV, or −17 for Tl 6s. A shell may have gaps between its marks, so its centre is a mean and needn't be a level. Weight in a distant band can pull a mark far out, and the centre too.", "The U lowers the filled states of the shell that it acts on and raises the empty ones, so these figures depend on its size.", "The shares of the highest filled and the lowest empty state are means over any states that are degenerate with them. Those within 0.3 eV can differ, since a flatter band nearby can outweigh that state.", "The rest of the states lies in shells that aren't named, such as most elements' outer s, or in no orbital, as between the atoms. Most metals' empty p shells aren't projected on, so their neighbours' counts and shares take in part of that weight.", "These states are calculated without spin–orbit coupling, which would split Tl 6p.", "The remaining notes are on the crystal's structure and ground state.", "In our tests on ten oxides and oxychlorides of divalent Cu, the gap in r²SCAN with a U missed measured ones by 0.4 eV on average, and was from 1.0 too narrow to 0.4 too wide.", "r²SCAN+U+rVV10 can choose the wrong magnetic order, or give one to a crystal that really has none.", "Where Cu is beyond divalent, the gap and the moments can be false: r²SCAN with a U gave both to LaCuO₃, whose films are paramagnetic metals (Wang et al., arXiv:2504.07369, 2025)."], "caution": "The crystal's structure or ground state is in some doubt; see the notes after the results.", "structure": {"cell": {"a": 10.761, "c": 6.059}, "sites": [["Tl", "6h", 0.1318, 0.2791, 0.25], ["Cu", "6g", 0.5, 0, 0], ["H", "6h", 0.198, 0.6008, 0.25], ["C", "6h", 0.4304, 0.1973, 0.25], ["O", "6h", 0.1134, 0.5069, 0.25], ["O", "6h", 0.3928, 0.292, 0.25], ["O", "12i", 0.1481, 0.7006, 0.5643]], "relaxed_in": "r²SCAN+U+rVV10 (U = 3 eV on Cu)", "starting_structure": "a calculated one from the Materials Project"}, "values": {"filled_shells": {"Tl 6s": {"electrons_per_atom": 1.8, "centre_eV": -3.16, "lower_mark_eV": -6.3, "upper_mark_eV": -0.9}, "Tl 6p": {"electrons_per_atom": 0.7, "centre_eV": -3.45, "lower_mark_eV": -7.9, "upper_mark_eV": -1.0}, "Cu 3d": {"electrons_per_atom": 9.2, "centre_eV": -3.4, "lower_mark_eV": -5.8, "upper_mark_eV": -1.5}, "H 1s": {"electrons_per_atom": 0.3, "centre_eV": -6.7, "lower_mark_eV": -8.1, "upper_mark_eV": -3.2}, "C 2p": {"electrons_per_atom": 1.4, "centre_eV": -6.54, "lower_mark_eV": -7.7, "upper_mark_eV": -4.6}, "O 2p": {"electrons_per_atom": 4.9, "centre_eV": -3.9, "lower_mark_eV": -7.9, "upper_mark_eV": -1.0}}, "shares_within_0.3_eV_of_the_valence_band_top_percent": {"O 2p": 79, "Cu 3d": 18, "Tl 6p": 1, "the rest": 2}, "shares_within_0.3_eV_of_the_conduction_band_bottom_percent": {"Cu 3d": 67, "O 2p": 24, "Tl 6p": 2, "the rest": 6}, "shares_of_the_highest_filled_state_percent": {"O 2p": 81, "Cu 3d": 17, "the rest": 2}, "shares_of_the_lowest_empty_state_percent": {"Cu 3d": 68, "O 2p": 21, "Tl 6p": 4, "the rest": 7}, "other_spins_edge_below_the_valence_band_top_eV": 0.2, "other_spins_edge_above_the_conduction_band_bottom_eV": 1.09, "top_and_bottom_have_opposite_spins": true}, "ground_state": {"method": "r²SCAN+U+rVV10", "program": "our DFT code", "energy_above_hull_meV_per_atom": 6, "magnetic_order": "ferromagnetic", "kind_of_order_is_decided_in_this_method": false}, "notes_on_the_results": {"notes": ["The remaining notes are on the crystal's structure and ground state.", "The magnetic order is undecided, since the lowest states are too close to rank with confidence.", "The electrons with a U may settle in several states, and this is the lowest that a search found in this cell."]}, "run_times": {"this_property": ["Our DFT code, r²SCAN+U+rVV10 single point with density of states (48 atoms, 36 k-points, 324-point k-mesh for the density of states, spin-polarised): 2.6 min on 16 vCPUs (AMD EPYC)."]}}